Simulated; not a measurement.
{"step": "Hacac* → acac* + H*", "abbreviations": {"Hacac": "acetylacetone (enol), C5H8O2", "acac": "acetylacetonate, C5H7O2"}, "face": "Ir(111)", "about": "Part of a network of reactions for the thermal atomic layer deposition of Ir on itself. The slab was cut from the crystal at rev-vdW-DF2's lattice (a = 3.859 Å), and is 11.1 Å thick, with its lowest 67% of atoms held. In rev-vdW-DF2's tests of this slab with Cl, CO and an adatom, a finer k-mesh than the energies' moved an energy of adsorption by up to 0.02 eV (1.0%), a wider cell (where the site was the same) by 0.05 eV (2.3%), and more held layers by 0.06 eV (2.9%), where the percentages are of those energies' mean size.", "method": "Plane-wave PAW DFT in our DFT code. rev-vdW-DF2 made the structures and vibrations, from starts that learned potentials proposed, and r²SCAN+rVV10, optB88-vdW and RPBE are single points on those structures. optB88-vdW is close kin to rev-vdW-DF2, so their agreement shows little, and RPBE has no dispersion, so it binds large fragments too weakly. A star marks what is adsorbed. Each fragment is alone in its cell on a clean face, where a film that grows is crowded and rough. Energies are electronic, with no zero-point energy unless they say so. The slab is Ir96, with its lowest 64 atoms held, in a cell of 1.03 nm² by 30 Å, with a dipole correction. Its k-mesh is 2×2 shifted for structures and 3×3 shifted for energies, which are extrapolated from a Gaussian smearing of 0.2 eV. Each energy had a search for lower electronic states. rev-vdW-DF2's also tested for a magnet, and the other methods have spin only where it found one. Wavenumbers are with the slab held still, so by the reduced mass the stretch of a bond to one of its atoms is too low, by up to about half where that atom is much the lighter. Reactants and products are each at their lowest found, and apart, from runs that aren't among those timed here. Free molecules and solids were relaxed in rev-vdW-DF2 too, in cells and meshes of their own, and each method has one cutoff for them and the slab. Atoms count as bonded within 1.22 times the sum of their covalent radii plus 0.1 Å, and hollows of different stacking aren't told apart.", "search": "The learned potential PET-MAD began 18 scans and 40 guesses with the bonds half made, and refined the lowest, which it also tried at 24 other places. Another learned potential climbed from 32 copies of the lowest tops. DFT tried 3 of the lowest paths, and a lower one may exist. Moves between sites and conformers are taken to be faster than the step. One calculator jumped between all these structures, which is the likely cause of any warning on its trajectory's energy.", "known_errors": ["Against 15 barriers of small molecules on Ru, Rh, Ir and NiAl, derived from measurements (three are those of functionals that match molecular beams, one of them RPBE), the mean absolute error was 0.41 eV (46% of the mean size) in rev-vdW-DF2, 0.50 (55%) in r²SCAN+rVV10, 0.35 (39%) in optB88-vdW and 0.16 (18%) in RPBE. On average rev-vdW-DF2 put the 7 from the gas 0.56 eV (77%) too low, the 5 splittings on the surface 0.29 eV (31%) too low and the 3 recombinations 0.28 eV (22%) too high. In rev-vdW-DF2, 29 differences between them of over 0.2 eV (0.87 on average) were 58% off, and 86% had the right sign. So rev-vdW-DF2 missed our pass mark (0.2 eV and 25%, with differences under 50% off and 85% right in sign). RPBE met it. Trends between faces are barely tested. No measured case had a halogen, a precursor or a large ligand, or was on Mo or a silicide.", "A random 162 steps were searched again on PET-MAD alone, about three times as hard and from another seed. In rev-vdW-DF2 its top was over 0.1 eV lower (about 14% of a typical barrier) in 24, and that much higher in 11. Only 10 of the lower ones were converged saddles that lead to the products, and those were at most 0.5 eV lower.", "As a test of the program alone, VASP made r²SCAN+rVV10 single points on the same structures for 1099 steps of smaller fragments without spin. Its barriers differed from our DFT code's by a mean 0.004 eV (0.6% of their mean size), and by at most 0.03."], "outcome": "The top is a saddle that was converged on DFT's forces, with a negative curvature along its mode. DFT relaxations from its two sides gave the structures before and after it. Those could stop at 0.05 eV/Å, so either may be a shelf and no true minimum.", "top_above_the_reactants_eV": {"rev-vdW-DF2": 0.5, "r²SCAN+rVV10": 0.58, "optB88-vdW": 0.54, "RPBE": 0.54, "range": "0.08 eV, 15% of their mean size (0.08 eV without RPBE)"}, "top_above_the_free_molecule_eV": {"rev-vdW-DF2": -1.0, "r²SCAN+rVV10": -1.4, "optB88-vdW": -0.94, "RPBE": 0.83, "range": "2.23 eV, 214% of their mean size (0.46 eV without RPBE)", "signs": "differ, but only by RPBE's"}, "reaction_energy_eV": {"rev-vdW-DF2": -0.11, "r²SCAN+rVV10": -0.12, "optB88-vdW": -0.12, "RPBE": -0.14, "range": "0.03 eV, 24% of their mean size (0.01 eV without RPBE)", "signs": "agree"}, "rates": {"about": "By transition-state theory, at kT/h over the highest in free energy of the top and the two sides, with no tunnelling, diffusion or count of equivalent paths. Where two fragments meet, a constant is per site, and is to be multiplied by both coverages. The adsorbate's atoms vibrate harmonically on a rigid slab, with imaginary modes and those under 50 cm⁻¹ raised to that, which understates the entropy of what is loosely bound.", "°C": [200, 300, 400], "forward": {"rev-vdW-DF2_zero_point_change_to_the_top_eV": -0.18, "rev-vdW-DF2_prefactor_over_the_top_at_300_°C_per_s": "5.2e+12", "log10_rate_constant_per_s": {"rev-vdW-DF2": [9.2, 9.9, 10.3], "r²SCAN+rVV10": [8.4, 9.2, 9.8], "optB88-vdW": [8.9, 9.6, 10.1], "RPBE": [8.8, 9.6, 10.1], "range": [0.8, 0.7, 0.5], "range_without_RPBE": [0.8, 0.7, 0.5]}}, "backward": {"rev-vdW-DF2_zero_point_change_to_the_top_eV": -0.05, "rev-vdW-DF2_prefactor_over_the_top_at_300_°C_per_s": "5.3e+12", "log10_rate_constant_per_s": {"rev-vdW-DF2": [6.7, 7.8, 8.5], "r²SCAN+rVV10": [5.8, 7.0, 7.9], "optB88-vdW": [6.3, 7.4, 8.2], "RPBE": [6.0, 7.2, 8.0], "range": [0.9, 0.8, 0.6], "range_without_RPBE": [0.9, 0.8, 0.6]}}, "from_the_gas": {"about": "Of an ideal gas that is trapped at every collision, and then either leaves or takes this step, on 15 sites a nm².", "collisions_per_site_and_s_at_10_Pa": [8100.0, 7300.0, 6800.0], "log10_chance_per_collision": {"rev-vdW-DF2": [0.0, 0.0, 0.0], "r²SCAN+rVV10": [0.0, 0.0, 0.0], "optB88-vdW": [0.0, 0.0, 0.0], "RPBE": [-14.1, -12.7, -11.6], "range": [14.1, 12.7, 11.6], "range_without_RPBE": [0.0, 0.0, 0.0]}}}, "in_rev-vdW-DF2": {"apart": {"Hacac*": "O to 1 Ir (×2); C to 1 Ir (×2)", "acac*": "O to 1 Ir (×2); C to 1 Ir (×2)", "H*": "H to 1 Ir"}, "along_the_path": {"before": {"eV_against_the_top_on_the_structures_mesh": -0.51, "parting_O14–H15_Å": 0.99, "bonded": "O to 1 Ir (×2); C to 1 Ir (×2)"}, "top": {"eV_against_the_top_on_the_structures_mesh": 0.0, "parting_O14–H15_Å": 1.39, "bonded": "O to 1 Ir (×2); C to 1 Ir (×2); H to 1 Ir"}, "after": {"eV_against_the_top_on_the_structures_mesh": -0.48, "parting_O14–H15_Å": 2.67, "bonded": "O to 1 Ir (×2); C to 1 Ir (×2); H to 1 Ir"}}, "at_the_top": {"bonds_to_the_slab_Å": {"O6–Ir(s)": [2.11], "C7–Ir(s)": [2.14], "C9–Ir(s)": [2.15], "O14–Ir(s)": [2.15], "H15–Ir(s)": [1.76]}, "own_bonds_Å": {"C1–C5": 1.49, "C5–O6": 1.26, "C5–C7": 1.46, "C7–C9": 1.54, "C9–C10": 1.52, "C9–O14": 1.42}, "bader_charge_e": -0.38, "bader_charges_e": {"C1": 0.01, "C5": 0.81, "O6": -1.06, "C7": -0.11, "C9": 0.39, "C10": 0.02, "O14": -0.91}, "work_function_eV": {"clean": 5.75, "with_it": 4.61}, "d_band_centre_of_the_bonded_atoms_when_clean_eV": -2.13, "largest_move_of_a_slab_atom_Å": 0.09, "wavenumbers_cm-1": "1110i 46 106 125 142 169 219 245 255 268 301 364 400 472 524 551 596 639 771 850 888 913 961 979 992 1032 1078 1114 1133 1176 1299 1336 1342 1396 1412 1417 1426 1495 2908 2941 2972 2994 2998 3033 3060", "structure_Å": "C1 0.00 0.00 3.93; H2 -0.26 -0.68 4.76; H3 0.90 0.57 4.17; H4 -0.86 0.68 3.80; C5 0.19 -0.78 2.67; O6 1.34 -0.77 2.14; C7 -0.93 -1.55 2.12; H8 -1.85 -1.37 2.69; C9 -0.67 -3.07 2.04; C10 0.19 -3.68 3.13; H11 1.21 -3.26 3.12; H12 -0.27 -3.49 4.12; H13 0.27 -4.77 2.99; O14 -1.94 -3.69 2.04; H15 -1.68 -4.95 1.54; Ir(s) 1.52 -1.00 0.05; Ir(s) -1.26 -0.97 0.08; Ir(s) 0.12 -3.38 0.07; Ir(s) -2.65 -3.37 0.04; Ir(s) -1.24 -5.76 0.04"}}, "notes": ["In RPBE the reactant lies above the free molecule at this structure, so that method's rates here mean little.", "No barrier was sought between the gas and its adsorbed state."], "run_times": ["a search for a fragment's poses with the learned potential PET-MAD (111 atoms): 341 s on 16 vCPUs (AMD EPYC).", "a search for a step's saddles with the learned potential PET-MAD (111 atoms): 972 s on 16 vCPUs (AMD EPYC).", "rev-vdW-DF2 search for a saddle and its ends in our DFT code, with the learned potential PET-MAD choosing the steps (111 atoms): 1,352 s on 16 vCPUs (AMD EPYC).", "rev-vdW-DF2 relaxation of a slab in our DFT code (96 atoms): 58 s on 16 vCPUs (AMD EPYC).", "rev-vdW-DF2 single point on a slab in our DFT code, with a search for lower electronic states, 3 runs (96 to 111 atoms): 37 to 519 s each on 16 vCPUs (AMD EPYC).", "r²SCAN+rVV10 single point on a slab in our DFT code, with a search for lower electronic states, 2 runs (96 to 111 atoms): 236 to 276 s each on 16 vCPUs (AMD EPYC).", "optB88-vdW single point on a slab in our DFT code, with a search for lower electronic states, 2 runs (96 to 111 atoms): 70 to 80 s each on 16 vCPUs (AMD EPYC).", "RPBE single point on a slab in our DFT code, with a search for lower electronic states, 2 runs (96 to 111 atoms): 52 to 63 s each on 16 vCPUs (AMD EPYC).", "searches for saddles and their ends with a learned potential, and not DFT (111 atoms): 18 s on one shared H100.", "rev-vdW-DF2 force constants of an adsorbate by finite differences in our DFT code, 3 runs (111 atoms): 589 to 865 s each on 16 vCPUs (AMD EPYC)."]}